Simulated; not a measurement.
{"formula": "La8FeNi2", "space_group": "C2/m", "property": "a calculation that gave no result", "of": {"calculation": "a Mössbauer calculation", "settings": {"element": "Fe"}}, "method": {"name": "a Mössbauer calculation, for the crystal as relaxed in r²SCAN", "program": "dft"}, "notes": ["The remaining notes are on the crystal's structure and ground state.", "r²SCAN puts the magnetic metals Cr, Fe and Co too low in energy beside many of their compounds, so one that has been made can seem unstable, most of all where that element is among its competing phases.", "r²SCAN can give a metal moments that are too large, or that the real one lacks, and can choose the wrong order."], "caution": "The crystal's structure or ground state is in some doubt; see the notes after the results.", "structure": {"cell": {"a": 13.091, "b": 7.335, "c": 7.28, "beta": 89.87}, "sites": [["La", "4i", 0.2019, 0, 0.8868], ["La", "4i", 0.2857, 0, 0.4051], ["La", "8j", 0.0373, 0.2535, 0.2525], ["Fe", "2a", 0, 0, 0], ["Ni", "4i", 0.0989, 0, 0.5568]], "relaxed_in": "r²SCAN", "starting_structure": "a calculated one from the Alexandria database"}, "ground_state": {"method": "r²SCAN", "program": "dft", "energy_above_hull_meV_per_atom": 120, "magnetic_order": "antiferromagnetic"}, "notes_on_the_results": {"notes": ["The electrons settled in another state when they were calculated again.", "The remaining notes are on the crystal's structure and ground state.", "Against the structure on which the magnetic orders were first compared, the lowest one's relaxation strains the crystal by up to 2.6% and shifts atoms by up to 0.08 Å."]}, "run_times": {"this_calculation": ["r²SCAN single point with electric field gradients, 2 runs (22 atoms, 128 k-points, spin-polarised): 3.7 to 17 min each on 16 vCPUs."]}}